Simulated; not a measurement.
{"formula": "MnPt3O8", "space_group": "R-3m", "property": "electronic permittivity and Born charges", "method": {"name": "HSE06 perturbation theory, with the ions held, on the structure from r²SCAN+rVV10, in its magnetic order and averaged over that order's domains", "program": "dft", "known_error": "In our tests of HSE06 on 15 magnetic insulators, beside four in which it gave no value or didn't finish, the electronic permittivity was typically 6% from the measured one, and no crystal's mean error was much over 10%, except in two compounds of Eu, whose values were 20 and 51% too high, but no tested crystal was made of layers or chains."}, "notes": ["The indices and the reflectance, at normal incidence, hold well below the gap and above the vibrations, and the polarisability is by Clausius and Mossotti's relation. A single permittivity is a mean over directions, and the single index and the reflectance follow from the mean electronic permittivity. The principal indices are listed lowest first, and the birefringence is their spread.", "Tensors have x along a and y in the plane of a and b, and a Born tensor is that of the atom at its site's listed position, with a row for each direction of the field. An element's sites are numbered in the structure's order.", "The structure's stability wasn't tested in HSE06.", "The values leave out spin–orbit coupling.", "The remaining notes are on the crystal's structure and ground state.", "A non-collinear magnetic order, of which none was calculated, may be lower.", "Without a U, the gap in r²SCAN+rVV10 of a compound with moments on an open d shell can be several times too narrow.", "r²SCAN+rVV10 can choose the wrong magnetic order, or give one to a crystal that really has none."], "values": {"electronic_permittivity": 6.65, "refractive_index": 2.58, "principal_refractive_indices": [1.759, 2.903, 2.903], "birefringence": 1.144, "reflectance_below_the_gap": 0.195, "electronic_polarisability_Å3_per_formula_unit": 21.5, "electronic_permittivity_tensor": [[8.43, 0, 0], [0, 8.43, 0], [0, 0, 3.09]], "born_charges_e": [{"site": "Mn", "mean": 4.47, "tensor": [[6.0, 0, 0], [0, 6.0, 0], [0, 0, 1.42]]}, {"site": "Pt", "mean": 3.53, "tensor": [[5.11, 0, 0], [0, 4.43, 0.29], [0, 0.09, 1.06]]}, {"site": "O1", "mean": -1.76, "tensor": [[-2.37, 0, 0], [0, -2.37, 0], [0, 0, -0.54]]}, {"site": "O2", "mean": -1.93, "tensor": [[-2.71, 0.19, 0], [0.19, -2.49, 0], [0.06, -0.04, -0.58]]}]}, "structure": {"cell": {"a": 6.107, "c": 12.782}, "sites": [["Mn", "3a", 0, 0, 0], ["Pt", "9e", 0.5, 0, 0], ["O", "6c", 0, 0, 0.2579], ["O", "18h", 0.16, 0.84, 0.0729]], "relaxed_in": "r²SCAN+rVV10", "starting_structure": "a calculated one from the Alexandria database"}, "ground_state": {"method": "r²SCAN+rVV10", "program": "dft", "energy_above_hull_meV_per_atom": 108, "magnetic_order": "antiferromagnetic"}, "run_times": {"this_property": ["HSE06 single point (24 atoms, 24 k-points, spin-polarised): 26 s on 16 vCPUs (AMD EPYC).", "HSE06 DFPT permittivity and Born charges with their ground state (24 atoms, 24 k-points, further k-points of its own for the field's response, spin-polarised): 14 min on 32 vCPUs (AMD EPYC).", "Together these used 7.6 vCPU-hours."]}}